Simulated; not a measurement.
{"formula": "Ba3GeS5", "space_group": "Pnma", "property": "relaxed structure and ground state", "method": {"name": "r²SCAN", "program": "dft", "in_general": "The crystal is relaxed with density functional theory in a plane-wave PAW code, using r²SCAN, a meta-GGA functional, with spin. DFT starts from a learned potential's guess (PET-MAD or PET-OMat) where that lies near the starting structure, and from the starting structure too where the guess goes far. A few collinear magnetic orders are tried wherever a moment survives, and the relaxation keeps the starting symmetry unless such an order lowers it. All this is at 0 K, for perfectly ordered crystals, without zero-point energy, spin–orbit coupling, a Hubbard U or long-range dispersion forces."}, "values": {"volume_Å3_per_atom": 27.99, "density_g_per_cm3": 4.25, "formation_energy_eV_per_atom": -1.875, "cohesive_energy_eV_per_atom": 4.63, "band_gap_eV": 2.53, "least_direct_gap_eV": 2.62, "magnetic_order": "none"}, "structure": {"cell": {"a": 12.107, "b": 9.595, "c": 8.673}, "sites": [["Ba", "4c", 0.0195, 0.25, 0.1136], ["Ba", "8d", 0.1827, 0.0183, 0.5766], ["Ge", "4c", 0.4012, 0.25, 0.8052], ["S", "4c", 0.2207, 0.25, 0.8497], ["S", "4c", 0.266, 0.25, 0.3182], ["S", "4c", 0.4984, 0.25, 0.0184], ["S", "8d", 0.0559, 0.5604, 0.1794]], "relaxed_in": "r²SCAN", "starting_structure": "a measured one from the Crystallography Open Database", "before_relaxation": {"space_group": "Pnma", "cell": {"a": 12.053, "b": 9.55, "c": 8.598}, "sites": [["Ba", "4c", 0.0215, 0.25, 0.1114], ["Ba", "8d", 0.1808, 0.0182, 0.5771], ["Ge", "4c", 0.4008, 0.25, 0.805], ["S", "4c", 0.2196, 0.25, 0.851], ["S", "4c", 0.2664, 0.25, 0.3186], ["S", "4c", 0.4972, 0.25, 0.0214], ["S", "8d", 0.0571, 0.5592, 0.1806]]}}, "measured": ["Measured at an unlisted temperature: a = 12.053 Å, b = 9.550 Å and c = 8.598 Å (Pan et al., Journal of Solid State Chemistry, 2014; COD 1562237). The relaxed volume is 1.8% larger. In the measured cell, the relaxed fractional coordinates put every atom within 0.04 Å of its measured place."], "notes_on_the_results": {"notes": ["Relaxed Ba₃GeS₅: space group Pnma, 36 atoms in the primitive cell, 27.99 Å³ per atom, 4.25 g/cm³", "Neighbours: Ba1 has 8 S at 3.06 to 3.47 Å [BaS₈ triangular dodecahedron]. Ba2 has 9 S at 3.26 to 3.85 Å and 1 Ge at 3.63 Å. Ge has 4 S (2 at 2.18, 1 at 2.19 and 1 at 2.22 Å) [GeS₄ tetrahedron]. S1 and S3 have 1 Ge at 2.19 to 2.22 Å and 5 Ba at 3.20 to 3.45 Å. S2 has 6 Ba at 3.13 to 3.47 Å. S4 has 1 Ge at 2.18 Å and 5 Ba at 3.06 to 3.85 Å.", "Formation energy: −1.875 eV per atom, from bcc Ba (space group Im-3m), Ge (space group Fd-3m) and orthorhombic S₈ (space group Fddd).", "Magnetism: no moments survive from a start with parallel spins.", "Band gap (r²SCAN): 2.53 eV, indirect, from Γ to a point near k = (0, 0, 0.43). The least direct gap is 2.62 eV, at a point near k = (0, 0, 0.35). Here k is in the reciprocal axes of the conventional cell."]}, "run_times": {"this_calculation": ["The learned potential PET-MAD, first guess at the structure, which DFT may not use (36 atoms): 13 s on 4 vCPUs (AMD EPYC).", "r²SCAN single point, 2 runs (36 atoms): 42 s (12 k-points, spin-polarised) and 1.8 min (54 k-points) on 4 vCPUs.", "r²SCAN relaxation (36 atoms, 12 k-points, 5 steps): 45 s on 4 vCPUs (Intel Xeon 6975P-C).", "r²SCAN single point with band energies, 3 runs (36 atoms, 12 k-points): from 13 s (bands at 14 k-points) to 46 s (bands at 48 k-points) on 16 vCPUs, summing to 86 s.", "Together these used 37 vCPU-minutes."]}}